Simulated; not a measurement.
{"formula": "PtZn8", "space_group": "I4/mmm", "property": "Bader charges", "method": {"name": "r²SCAN, with Bader's analysis of the density", "program": "our DFT code", "known_error": "In our tests on over 100 crystals, our DFT code's and VASP's mean charges of an element differed by 0.01 e in the median, and by about 0.3 e at most, in perchlorates, where our DFT code's match a calculation with all the electrons."}, "notes": ["Sites are numbered by element in the order of the structure's list, and are given only where an element's atoms differ by 0.05 e or more.", "A Bader charge is not an oxidation state: in a salt it's usually smaller, and in an alloy it also counts how the atoms share the space.", "Our own script averages the atoms' charges, and gives any maximum of the density on a bond between two like atoms of a non-metal or metalloid to those atoms.", "Electrons between the atoms, as in an electride, count as an atom's unless the density has a maximum there.", "The values leave out spin–orbit coupling."], "structure": {"cell": {"a": 8.165, "c": 3.776}, "sites": [["Pt", "2a", 0, 0, 0], ["Zn", "8h", 0.3331, 0.3331, 0], ["Zn", "8i", 0.3338, 0, 0]], "relaxed_in": "r²SCAN", "starting_structure": "a calculated one from the Alexandria database"}, "values": {"mean_charges_e": {"Pt": -1.07, "Zn": 0.13}, "charges_of_unlike_sites_e": {"Zn1": 0.21, "Zn2": 0.06}, "mean_basin_volumes_Å3": {"Pt": 20.3, "Zn": 13.2}}, "ground_state": {"method": "r²SCAN", "program": "our DFT code", "energy_above_hull_meV_per_atom": 62, "magnetic_order": "none"}, "run_times": {"this_property": ["Our DFT code, r²SCAN single point with Bader charges (9 atoms, 648 k-points): 28 s on 4 vCPUs (AMD EPYC)."]}}